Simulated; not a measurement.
{"formula": "NaFe2(HPO4)(PO4)", "space_group": "P-1", "property": "Bader charges", "method": {"name": "r²SCAN+U (U = 2.5 eV on Fe), with Bader's analysis of the density", "program": "our DFT code", "known_error": "In our tests on over 100 crystals, our DFT code's and VASP's mean charges of an element differed by 0.01 e in the median, and by about 0.3 e at most, in perchlorates, where our DFT code's match a calculation with all the electrons."}, "notes": ["Sites are numbered by element in the order of the structure's list, and are given only where an element's atoms differ by 0.05 e or more.", "A Bader charge is not an oxidation state: in a salt it's usually smaller, and in an alloy it also counts how the atoms share the space.", "Our own script averages the atoms' charges, and gives any maximum of the density on a bond between two like atoms of a non-metal or metalloid to those atoms.", "The remaining notes are on the crystal's structure and ground state.", "In our tests on oxides, the gap in r²SCAN with a U missed measured ones by 0.5 eV on average, and was about as often too wide as too narrow.", "r²SCAN+U can choose the wrong magnetic order, or give one to a crystal that really has none."], "structure": {"cell": {"a": 5.192, "b": 8.502, "c": 8.865, "alpha": 94.52, "beta": 100.7, "gamma": 105.29}, "sites": [["Na", "2i", 0.0744, 0.313, 0.3132], ["Fe", "2i", 0.1839, 0.8804, 0.0931], ["Fe", "2i", 0.2779, 0.3961, 0.7271], ["H", "2i", 0.4257, 0.9383, 0.624], ["P", "2i", 0.3518, 0.7473, 0.4264], ["P", "2i", 0.3782, 0.2571, 0.063], ["O", "2i", 0.1002, 0.6004, 0.365], ["O", "2i", 0.1896, 0.1184, 0.1289], ["O", "2i", 0.207, 0.2587, 0.899], ["O", "2i", 0.3036, 0.8238, 0.5841], ["O", "2i", 0.3478, 0.7736, 0.9469], ["O", "2i", 0.38, 0.8793, 0.3172], ["O", "2i", 0.3892, 0.3085, 0.5395], ["O", "2i", 0.4168, 0.4177, 0.166]], "relaxed_in": "r²SCAN+U (U = 2.5 eV on Fe)", "starting_structure": "a measured one from the Crystallography Open Database"}, "values": {"mean_charges_e": {"Na": 0.91, "Fe": 1.5, "H": 0.67, "P": 3.88, "O": -1.54}, "charges_of_unlike_sites_e": {"O1": -1.56, "O2": -1.55, "O3": -1.54, "O4": -1.49, "O5": -1.56, "O6": -1.54, "O7": -1.55, "O8": -1.55}, "mean_basin_volumes_Å3": {"Na": 9.0, "Fe": 12.2, "H": 1.4, "P": 2.8, "O": 16.9}}, "ground_state": {"method": "r²SCAN+U", "program": "our DFT code", "energy_above_hull_meV_per_atom": 22, "magnetic_order": "ferrimagnetic"}, "notes_on_the_results": {"notes": ["The basins leave out 4% of the cell, where the density is under 0.001 electrons per bohr³.", "The remaining notes are on the crystal's structure and ground state.", "Its opposed Fe moments are equal, as in an antiferromagnet, and it counts as ferrimagnetic only because no symmetry relates their sites."]}, "run_times": {"this_property": ["Our DFT code, r²SCAN+U single point with Bader charges (28 atoms, 120 k-points, spin-polarised): 1.8 min on 16 vCPUs (AMD EPYC)."]}}